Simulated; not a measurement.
{"material": "amorphous Sc₂O₃", "defect": "Yb in place of Sc", "method": "These results are calculated by density functional theory, in the hybrid HSE06 unless a key names another functional. The film is modelled by 6 periodic cells, with no surface, which were chosen from 11 for a low energy and a wide gap. First the learned potential PET-MAD-S 1.6 quenched them from the melt at about 300 K/ps, with springs to keep hot anions from pairing. r²SCAN then aged each by keeping whichever of over 100 local disturbances lowered it, and r²SCAN+rVV10 relaxed it to zero stress. Plain r²SCAN then relaxed its atoms once more. Each site is a random Sc atom of a cell. The film only relaxes about the defect, and isn't melted or annealed with it, so an impurity that was there during growth may be bonded otherwise. Our plane-wave PAW DFT code relaxed each charge at fixed volume and spin, first in r²SCAN (500 eV) from distorted starts and from the neighbouring charges' structures, and then in HSE06 (450 eV) from the best of those, at Γ. Spin–orbit coupling and zero-point motion are left out. Charged cells have Kumagai and Oba's correction, and vertical levels that of Gake et al., both in our own code, with the film's dielectric constants from perturbation theory in r²SCAN, at Γ in one to three of its cells.", "known_error": "In our tests, mostly on vacancies, H and main-group guests in oxides and nitrides, a site's thermodynamic level in HSE06 moved by 0.05 eV in VASP at the same structures (root mean square), by 0.2 in a cell four times as large, and by 0.2 with 60% more starts, which moved a mean of six sites by 0.1. Most hardly moved, and a few by 1 eV or more. Those starts moved HSE06's vertical levels by 0.4 eV, and formation energies in both HSE06 and r²SCAN by 0.2, apart from two sites in Si₃N₄. Where we compared them, HSE06's gaps of such cells lay from about 1.5 eV under measured ones (SiO₂ and AlN) to about 1 over (Nb₂O₅), so whether a level near an edge is in a real film's gap isn't settled.", "check_against_measurements": "In HSE06, eleven vertical levels in amorphous oxides were 0.9 eV from measured absorption, photoemission and detrapping energies (root mean square), which misses our bar of 0.6, though an absorption also has the attraction that these leave out. The error in a change was 1.2 eV, against 2.1 for predicting none. HSE06's thermodynamic levels in two silicate glasses failed against redox potentials in melts: under 80% of pairs were in order, and changes were worse than predicting none. A melt compensates each charge and these cells don't, and the errors follow the defect's charge, by about 1 eV for each unit.", "warnings": ["Where a relaxed state has an unpaired hole on the film's anions, its spin was only tried parallel to the 4f shell's."], "definitions": "A level is the Fermi level at which two relaxed charges are equal in energy, whatever barrier lies between them. A vertical level keeps the atoms of its first charge, and has no attraction between electron and hole. Each method's edges are its own highest filled and lowest empty levels of the same cell with nothing added. They can be tail states, and they and the film's own traps can lie on the miscoordinated atoms that a fast quench leaves. U is the level at which a charge gains an electron less that at which it loses one. It is given only at sites where every carrier is on or beside the defect, and the spin on the Yb changes in both steps with no bond between anions made or broken, so its mean needn't be the difference of the mean levels. A carrier counts as spread if under about half of it lies in a sphere of 15 atoms' volume. So small a cell can't hold a shallow, hydrogen-like state. A state with no unpaired electron is spin-restricted. Each method has its own state of each charge, which is the lowest that it found, except that one with a spread carrier has to be 0.7 eV lower to count, and one with a carrier trapped elsewhere 0.5 eV. Charges that weren't tried can be lower, as the film itself can trap further carriers. A bond is any contact within 0.45 Å of the covalent radii's sum that no third atom bridges at over 80°. Formation energies have the Fermi level at the method's own valence edge, and exchange atoms with fcc Yb and hcp Sc. They leave out what the glass itself gained, where undoing the defect shows a gain. If the Yb held all the change, its formal valence would be the charge plus 3. An atom's spin or share is that in its Voronoi cell.", "charges_tried": ["+1", "0", "−1"], "site": "4 of 6", "place_angstrom": [-0.27, 7.25, 10.59], "bonds_of_the_Sc_that_was_there_in_r2scan": "O at 2.03, O at 2.07, O at 2.11, O at 2.13, O at 2.18, O at 2.19 Å", "the_host_cells_atoms_by_number_of_bonds_in_r2scan": {"O": {"3": 13, "4": 43, "5": 7}, "Sc": {"5": 8, "6": 32, "7": 2}}, "structure_before_relaxing_made_from_the_r2scan_host": {"lattice_angstrom": [[11.027, -0.122, -0.189], [-0.12, 10.62, 0.17], [-0.19, 0.171, 10.776]], "positions_angstrom": {"O1": [2.89, 3.08, 10.77], "O2": [1.71, 7.63, 6.31], "O3": [9.1, 9.19, 2.52], "O4": [2.95, 7.36, 9.34], "O5": [10.65, 0.15, 7.75], "O6": [8.34, 1.77, 1.38], "O7": [5.42, 10.42, 2.35], "O8": [5.38, 1.63, 0.07], "O9": [8.6, 3.64, 9.01], "O10": [4.48, 5.34, 0.27], "O11": [9.45, 4.36, 0.92], "O12": [4.14, 10.11, 10.25], "O13": [6.62, 3.95, 1.01], "O14": [6.63, 7.41, 5.62], "O15": [5.94, 8.07, 9.3], "O16": [0.76, 5.6, 4.47], "O17": [7.19, 2.51, 3.78], "O18": [2.58, 1.16, 2.16], "O19": [5.64, 10.41, 7.6], "O20": [5.43, 2.51, 8.28], "O21": [4.78, 2.36, 5.37], "O22": [0.58, 3.05, 1.67], "O23": [3.97, 7.84, 4.57], "O24": [7.42, 6.65, 0.58], "O25": [2.36, 10.09, 7.26], "O26": [10.72, 2.45, 6.21], "O27": [9.4, 1.03, 9.89], "O28": [2.3, 2.55, 6.88], "O29": [0.96, 5.65, 10.34], "O30": [1.84, 0.39, 9.85], "O31": [2.12, 5.39, 2.17], "O32": [0.4, 8.61, 9.09], "O33": [4.26, 7.55, 1.46], "O34": [9.73, 8.74, -0.01], "O35": [9.16, 7.34, 4.22], "O36": [3.1, 5.13, 5.84], "O37": [6.96, 10.06, 10.73], "O38": [10.52, 9.24, 5.62], "O39": [3.54, 4.68, 8.58], "O40": [1.35, 8.22, 3.77], "O41": [11.09, 0.06, 1.25], "O42": [9.83, 6.76, 6.66], "O43": [10.41, 6.72, 1.72], "O44": [6.25, 4.98, 9.05], "O45": [6.51, 7.95, 2.59], "O46": [0.88, 5.03, 7.56], "O47": [1.72, 0.42, 4.64], "O48": [4.54, 7.12, 7.3], "O49": [4.6, 2.7, 2.71], "O50": [0.0, 3.03, 9.31], "O51": [5.93, 4.58, 6.08], "O52": [9.88, 0.93, 3.95], "O53": [4.34, 10.42, 4.97], "O54": [9.8, 3.81, 3.63], "O55": [8.12, 8.81, 7.96], "O56": [1.45, 8.19, 0.75], "O57": [7.37, 5.39, 3.35], "O58": [1.94, 3.0, 3.96], "O59": [8.65, 4.44, 6.41], "O60": [4.61, 5.44, 3.57], "O61": [9.11, 6.43, 9.35], "O62": [7.87, 1.87, 6.7], "O63": [7.07, 10.08, 5.03], "Sc64": [2.46, 9.35, 9.08], "Sc65": [-0.14, 10.44, 10.15], "Sc66": [5.54, 8.98, 0.95], "Sc67": [8.99, 9.73, 4.45], "Sc68": [4.95, 6.31, 5.55], "Sc69": [5.68, 6.03, 1.89], "Sc70": [2.48, 6.34, 7.51], "Sc71": [3.37, 0.88, 0.34], "Sc72": [5.64, 3.76, 4.16], "Sc73": [2.7, 3.39, 2.0], "Sc74": [1.22, 3.93, 5.71], "Sc75": [6.25, 1.68, 1.88], "Sc76": [0.05, 4.94, 2.54], "Sc77": [2.6, 6.38, 3.9], "Sc78": [10.13, 2.63, 0.06], "Sc79": [8.93, -0.09, 0.85], "Sc80": [6.15, 0.87, 5.85], "Sc81": [5.58, 9.08, 4.0], "Sc82": [7.86, 8.22, 9.87], "Sc83": [9.63, 1.86, 7.99], "Sc84": [1.66, 4.04, 9.36], "Sc85": [8.2, 3.71, 2.39], "Sc86": [0.03, 7.37, 5.23], "Sc87": [7.08, 3.67, 7.59], "Sc88": [2.77, 6.6, 0.54], "Sc89": [10.04, 8.7, 7.46], "Sc90": [0.25, 8.77, 2.19], "Sc91": [6.23, 8.53, 7.34], "Sc92": [9.09, 2.5, 4.99], "Sc93": [2.58, 9.24, 5.36], "Sc94": [3.46, 1.41, 4.06], "Sc95": [4.05, 3.46, 6.97], "Sc96": [4.89, 3.71, 10.18], "Sc97": [5.78, 0.57, 9.27], "Sc98": [9.92, 5.15, 7.85], "Sc99": [8.43, 7.24, 2.36], "Sc100": [8.11, 6.07, 5.29], "Sc101": [7.8, 5.11, 10.37], "Sc102": [4.82, 6.47, 9.22], "Sc103": [1.11, 0.87, 6.58], "Sc104": [0.62, 1.41, 3.02], "Yb105": [-0.27, 7.25, 10.59]}}, "gap_in_hse06_ev": 5.51, "gap_in_r2scan_ev": 4.25, "levels": [{"charges": "+1/0", "above_valence_edge_in_hse06_ev": 0.76, "below_conduction_edge_in_hse06_ev": 4.76, "above_valence_edge_in_r2scan_ev": 0.16, "notes_on_hse06": ["Here the spin changes on the atoms beside the Yb, and hardly on the Yb itself."]}, {"charges": "0/−1", "above_valence_edge_in_hse06_ev": 4.72, "below_conduction_edge_in_hse06_ev": 0.79, "above_valence_edge_in_r2scan_ev": 3.19}], "vertical_levels": [{"from_charge": "+1", "to_charge": "0", "above_valence_edge_in_hse06_ev": 2.2, "below_conduction_edge_in_hse06_ev": 3.31}, {"from_charge": "0", "to_charge": "−1", "above_valence_edge_in_hse06_ev": 5.67, "below_conduction_edge_in_hse06_ev": -0.16, "notes_on_hse06": ["Here it lies within the conduction band."]}, {"from_charge": "−1", "to_charge": "0", "above_valence_edge_in_hse06_ev": 3.65, "below_conduction_edge_in_hse06_ev": 1.87}], "states_in_hse06": [{"charge": "+1", "unpaired_electrons": 2, "carriers": "on or beside the defect", "lowest_of_the_charges_tried_at_fermi_levels": "below 0.76 eV", "formation_energy_in_r2scan_ev": 1.14, "correction_included_in_hse06_ev": 0.22, "bonds_of_the_added_Yb": "O at 2.15, O at 2.20, O at 2.21, O at 2.23, O at 2.24, O at 2.28 Å", "atoms_with_most_spin": [{"atom": "Yb105", "spin": 0.98}, {"atom": "O29", "spin": 0.84, "from_the_added_atom_angstrom": 2.3, "bonds": "Sc at 2.23, Yb at 2.28, Sc at 2.30 Å"}, {"atom": "O4", "spin": 0.11, "from_the_added_atom_angstrom": 3.4, "bonds": "Sc at 2.08, Sc at 2.12, Sc at 2.14, Sc at 2.14 Å"}], "other_minima": [{"uncorrected_energy_over_this_in_hse06_ev": 0.11, "unpaired_electrons": 2}], "unpaired_electrons_tried_in_either_method": [2], "starts": {"HSE06": 3, "r²SCAN": 9}, "largest_force_ev_per_angstrom": 0.04, "relaxed_positions_of_atoms_that_moved_over_0.15_angstrom": {"O28": [2.25, 2.62, 7.14], "O29": [1.23, 5.53, 10.24], "Sc84": [1.77, 3.66, 9.02]}}, {"charge": "0", "unpaired_electrons": 1, "carriers": "on or beside the defect", "lowest_of_the_charges_tried_at_fermi_levels": "above 0.76 eV and below 4.72 eV", "formation_energy_in_r2scan_ev": 1.3, "bonds_of_the_added_Yb": "O at 2.13, O at 2.16, O at 2.21, O at 2.24, O at 2.25, O at 2.29 Å", "atoms_with_most_spin": [{"atom": "Yb105", "spin": 0.98}], "unpaired_electrons_tried_in_either_method": [1], "starts": {"HSE06": 2, "r²SCAN": 7}, "largest_force_ev_per_angstrom": 0.037, "relaxed_positions_of_atoms_that_moved_over_0.15_angstrom": {"O29": [1.1, 5.54, 10.37]}}, {"charge": "−1", "unpaired_electrons": 0, "carriers": "on or beside the defect", "lowest_of_the_charges_tried_at_fermi_levels": "above 4.72 eV", "formation_energy_in_r2scan_ev": 4.49, "correction_included_in_hse06_ev": -0.03, "bonds_of_the_added_Yb": "O at 2.22, O at 2.24, O at 2.35, O at 2.37, O at 2.37, O at 2.40 Å", "unpaired_electrons_tried_in_either_method": [0], "starts": {"HSE06": 1, "r²SCAN": 9}, "largest_force_ev_per_angstrom": 0.036, "relaxed_positions_of_atoms_that_moved_over_0.15_angstrom": {"O29": [1.22, 5.45, 10.39], "O43": [10.42, 6.72, 1.95], "O61": [8.92, 6.35, 9.2], "Yb105": [-0.3, 7.04, 10.6]}}]}